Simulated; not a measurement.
{"formula": "La6Al2Ge", "space_group": "P-62m", "property": "Bader charges", "method": {"name": "r²SCAN, with Bader's analysis of the density", "program": "our DFT code", "known_error": "In our tests on over 100 crystals, our DFT code's and VASP's mean charges of an element differed by 0.01 e in the median, and by about 0.3 e at most, in perchlorates, where our DFT code's match a calculation with all the electrons."}, "notes": ["Sites are numbered by element in the order of the structure's list, and are given only where an element's atoms differ by 0.05 e or more.", "A Bader charge is not an oxidation state: in a salt it's usually smaller, and in an alloy it also counts how the atoms share the space.", "Our own script averages the atoms' charges, and gives any maximum of the density on a bond between two like atoms of a non-metal or metalloid to those atoms.", "Electrons between the atoms, as in an electride, count as an atom's unless the density has a maximum there.", "The remaining notes are on the crystal's structure and ground state.", "r²SCAN can give a metal moments that are too large, or that the real one lacks, and can choose the wrong order."], "structure": {"cell": {"a": 8.525, "c": 4.542}, "sites": [["La", "3f", 0.2602, 0, 0], ["La", "3g", 0.6004, 0, 0.5], ["Al", "2c", "1/3", "2/3", 0], ["Ge", "1b", 0, 0, 0.5]], "relaxed_in": "r²SCAN", "starting_structure": "a calculated one from the Alexandria database"}, "values": {"mean_charges_e": {"La": 0.88, "Al": -1.65, "Ge": -1.98}, "charges_of_unlike_sites_e": {"La1": 0.79, "La2": 0.97}, "mean_basin_volumes_Å3": {"La": 29.6, "Al": 37.0, "Ge": 34.4}}, "ground_state": {"method": "r²SCAN", "program": "our DFT code", "energy_above_hull_meV_per_atom": 40, "magnetic_order": "ferromagnetic"}, "run_times": {"this_property": ["Our DFT code, r²SCAN single point with Bader charges (9 atoms, 432 k-points, spin-polarised): 43 s on 16 vCPUs (AMD EPYC)."]}}